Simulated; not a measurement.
{"formula": "SrAg2InGe", "space_group": "Imm2", "property": "electric field gradients and quadrupole couplings", "method": {"name": "r²SCAN", "program": "dft", "known_error": "In our tests on 74 crystals, 83 quadrupole couplings of various elements lay typically 10% from the measured ones, and within 25% four times in five, though small ones can be far off."}, "notes": ["The gradients are for atoms at rest. Vzz is the tensor's principal value of largest size. A coupling is the size of eQVzz/h, for the isotope's tabulated quadrupole moment Q (Stone, IAEA, INDC(NDS)-0833, 2021). A site's number counts its element's sites in the structure's order.", "Spin–orbit coupling is left out, which can move the gradients at and beside In. In our tests it moved some heavy elements' by next to nothing, and Bi's in Bi₂Se₃ by over half."], "caution": "Some of these results are doubtful; see the notes after them.", "values": {"sites": {"Sr": {"Vzz_1e21_V_per_m2": 2.83, "asymmetry": 0.65, "isotope": "87Sr", "quadrupole_coupling_size_MHz": 20.9, "highest_NQR_line_MHz": 3.36}, "Ag1": {"Vzz_1e21_V_per_m2": 7.47, "asymmetry": 0.91}, "Ag2": {"Vzz_1e21_V_per_m2": -5.32, "asymmetry": 0.57}, "In": {"Vzz_1e21_V_per_m2": -4.86, "asymmetry": 0.53, "Vzz_axis": "along c", "isotope": "115In", "quadrupole_coupling_size_MHz": 90.8, "highest_NQR_line_MHz": 14.8}, "Ge": {"Vzz_1e21_V_per_m2": 3.69, "asymmetry": 0.2, "isotope": "73Ge", "quadrupole_coupling_size_MHz": 17.5, "highest_NQR_line_MHz": 2.91}}}, "structure": {"cell": {"a": 4.342, "b": 4.557, "c": 11.819}, "sites": [["Sr", "2a", 0, 0, 0], ["Ag", "2a", 0, 0, 0.3858], ["Ag", "2b", 0, 0.5, 0.7259], ["In", "2b", 0, 0.5, 0.2476], ["Ge", "2a", 0, 0, 0.6033]], "relaxed_in": "r²SCAN", "starting_structure": "a calculated one from the Alexandria database"}, "ground_state": {"method": "r²SCAN", "program": "dft", "energy_above_hull_meV_per_atom": 21, "magnetic_order": "none"}, "notes_on_the_results": {"notes": ["By Löwdin's projections, In's p orbital along the axis of Vzz holds 0.81 electrons, and the two across it 0.75 each on average. These counts move charge from anions to cations, so they compare only between sites with like neighbours, and to about 0.03 electron. In our tests an imbalance of under 0.2 electron followed the gradient poorly.", "At Sr, Ag1, Ag2 and Ge, a coarser mesh of k-points may change the gradient by up to a quarter, or by 0.04 × 10²¹ V/m² where it is small.", "Where the asymmetry is near 1, Vzz's sign and axis say little."]}, "run_times": {"this_property": ["r²SCAN single point with electric field gradients (5 atoms, 3,600 k-points): 26 s on 16 vCPUs (AMD EPYC).", "r²SCAN single point with electric field gradients (5 atoms, 1,600 k-points): 39 s on 4 vCPUs (AMD EPYC).", "r²SCAN single point (5 atoms, 864 k-points): 42 s on 4 vCPUs (AMD EPYC).", "Together these used 12 vCPU-minutes."]}}